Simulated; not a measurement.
{"formula": "Mg2SnF6", "space_group": "P-31m", "property": "Seebeck coefficient against doping and temperature", "of": {"carriers": "electrons"}, "method": {"name": "Boltzmann equation at a constant relaxation time, on HSE06's bands with spin–orbit coupling, as our own script fitted them to its levels and r²SCAN's", "program": "The DFT code and BoltzTraP2 26.3.1", "known_error": "In our only tests with gaps over 1 eV in r²SCAN, on three oxides and TiCoSb, whose gaps reach 2.2 eV, it fell short of all 14 measured coefficients, typically by a third."}, "notes": ["BoltzTraP2 interpolated the bands from 108 k-points that symmetry leaves distinct, and misses further points near the edges by about 1 meV.", "Each mass is that of one parabolic band with as many electrons and the same conductivity or Seebeck coefficient.", "The values without an axis are for grains of all orientations side by side.", "While one sign of carrier conducts, the coefficient depends on how the relaxation time changes with energy, and not on its length. The second set of values has scattering in proportion to the density of states, which in doped crystals missed measurements by more, nearly always falling short, and sometimes had the wrong sign.", "The highest power factor is sought among the dopings of 10¹⁷ to 10²¹ per cm³ that give the coefficient the carriers' own sign, and leave the Fermi level within 0.5 eV of the gap.", "Doping only moves the Fermi level in the static crystal's bands, which is crude at 10²¹ per cm³. Phonon drag and polarons are left out, and whether the crystal can be so doped or so heated isn't calculated.", "The remaining notes are on the crystal's structure and ground state.", "The gap of a halide in r²SCAN is typically 25 to 35% too narrow, by our tests."], "values": {"net_doping_per_cm3": [1e+18, 1e+19, 1e+20, 1e+21], "seebeck_coefficient_microvolt_per_K": {"300 K": [-497, -307, -170, -71], "600 K": [-660, -464, -279, -124], "900 K": [-730, -532, -337, -158]}, "seebeck_coefficient_with_scattering_by_density_of_states_microvolt_per_K": {"300 K": [-398, -205, -45, -24], "600 K": [-522, -326, -146, -49], "900 K": [-608, -410, -220, -80]}, "seebeck_coefficient_by_axis_microvolt_per_K": {"a": {"300 K": [-498, -308, -171, -68], "600 K": [-658, -462, -276, -118], "900 K": [-725, -527, -332, -152]}, "c": {"300 K": [-495, -305, -167, -76], "600 K": [-663, -467, -283, -132], "900 K": [-737, -539, -345, -166]}}, "conductivity_over_relaxation_time_1e18_per_ohm_m_s": {"300 K": [0.036, 0.35, 3.2, 25], "600 K": [0.028, 0.28, 2.7, 22], "900 K": [0.023, 0.23, 2.3, 20]}, "conductivity_over_relaxation_time_by_axis_1e18_per_ohm_m_s": {"a": {"300 K": [0.034, 0.34, 3.1, 24], "600 K": [0.027, 0.27, 2.6, 21], "900 K": [0.022, 0.22, 2.1, 18]}, "c": {"300 K": [0.039, 0.38, 3.5, 27], "600 K": [0.031, 0.31, 2.9, 25], "900 K": [0.026, 0.26, 2.5, 22]}}, "fermi_level_above_the_conduction_band_bottom_eV": {"300 K": [-0.08, -0.01, 0.07, 0.2], "600 K": [-0.24, -0.12, 0.01, 0.18], "900 K": [-0.43, -0.25, -0.07, 0.14]}, "conductivity_mass_in_electron_masses": {"300 K": [0.79, 0.8, 0.87, 1.1], "600 K": [0.99, 1.0, 1.0, 1.3], "900 K": [1.2, 1.2, 1.2, 1.4]}, "seebeck_mass_in_electron_masses": {"300 K": [1.0, 1.1, 1.6, 2.4], "600 K": [1.8, 1.8, 2.0, 2.3], "900 K": [2.1, 2.1, 2.1, 2.2]}, "highest_power_factor_over_relaxation_time_1e10_W_per_m_K2_s": {"300 K": 14, "600 K": 35, "900 K": 49}, "doping_at_that_power_factor_per_cm3": {"300 K": 5e+20, "600 K": 7e+20, "900 K": 9e+20}, "seebeck_coefficient_at_that_power_factor_microvolt_per_K": {"300 K": -103, "600 K": -145, "900 K": -169}, "gap_of_these_bands_eV": 5.44}, "structure": {"cell": {"a": 5.255, "c": 5.095}, "sites": [["Mg", "2c", "1/3", "2/3", 0], ["Sn", "1b", 0, 0, 0.5], ["F", "6k", 0.3669, 0, 0.2109]], "relaxed_in": "r²SCAN", "starting_structure": "a calculated one from the Alexandria database"}, "ground_state": {"method": "r²SCAN", "program": "dft", "energy_above_hull_meV_per_atom": 66, "magnetic_order": "none"}, "notes_on_the_results": {"notes": ["The bands are r²SCAN's, corrected by a fit to HSE06's own levels at 43 k-points. Near the edges the fit misses a point that is left out of it by about 1 meV, on average.", "The bands have a gap of 5.44 eV, against a gap of 4.60 eV in r²SCAN with spin–orbit coupling.", "Within 0.3 eV of their bottom, the conduction bands have minima at A (one valley) and at M (3 valleys, 0.09 eV higher). Valleys with a barrier of under 15 meV between them count as one."]}, "run_times": {"this_property": ["r²SCAN+SOC single point with band energies, 2 runs (9 atoms, 96 k-points): 9 s (bands at 52 k-points) and 12 s (bands at 92 k-points) on 16 vCPUs (AMD EPYC).", "r²SCAN+SOC single point with band energies (9 atoms, 96 k-points, bands at 13 k-points): 14 s on 4 vCPUs (Intel Xeon).", "Gaussian-process model of a hybrid's correction to the bands, 3 runs: 1 s each on 4 vCPUs (AMD EPYC), summing to 3 s.", "HSE06+SOC single point with band energies, 2 runs (9 atoms, 4×4×4 k-mesh, light settings): 49 s (bands at 12 k-points) and 66 s (bands at 18 k-points) on 16 vCPUs (AMD EPYC).", "BoltzTraP2, band interpolation and Boltzmann transport (9 atoms, 3 bands, 108 irreducible k-points): 3 s on 4 vCPUs (AMD EPYC).", "BoltzTraP2, band interpolation and search for valleys (9 atoms, 3 bands, 108 irreducible k-points): 2 s on 4 vCPUs (AMD EPYC).", "Together these used 38 vCPU-minutes."]}}